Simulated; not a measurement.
{"formula": "TlSbP2Se6", "space_group": "P2_1", "property": "point defect", "of": {"defect": "Br on Se's site", "site": ["Se", "2a", 0.3394, 0.4115, 0.9924]}, "method": {"name": "HSE06 supercell at one k-point, with the atoms held where r²SCAN+rVV10 left them after a search in PBEsol, and corrected for its size", "program": "VASP 6.6.1, with our DFT code for the band gap and the permittivities, and pydefect 0.10.1 for the correction"}, "notes": ["Only the nearest neighbours are listed, so longer bonds may be left out.", "The remaining notes are on the crystal's structure and ground state.", "The gap in r²SCAN+rVV10 is typically 20 to 30% too narrow, by our tests."], "structure": {"cell": {"a": 6.867, "b": 7.917, "c": 9.946, "beta": 90.57}, "sites": [["Tl", "2a", 0.1873, 0, 0.0028], ["Sb", "2a", 0.3176, 0.7172, 0.4847], ["P", "2a", 0.1943, 0.2945, 0.3213], ["P", "2a", 0.3017, 0.5068, 0.1902], ["Se", "2a", 0.0768, 0.7011, 0.7634], ["Se", "2a", 0.086, 0.7041, 0.2254], ["Se", "2a", 0.1533, 0.4147, 0.5238], ["Se", "2a", 0.3394, 0.4115, 0.9924], ["Se", "2a", 0.4214, 0.0967, 0.3208], ["Se", "2a", 0.4315, 0.0873, 0.6967]], "relaxed_in": "r²SCAN+rVV10", "starting_structure": "a calculated one from the Materials Project"}, "values": {"host_band_gap_eV": 2.07, "stable_charges": [1, -1], "transition_levels": [{"charges": "+1/-1", "above_valence_band_eV": 1.09, "below_conduction_band_eV": 0.99}]}, "ground_state": {"method": "r²SCAN+rVV10", "program": "our DFT code", "energy_above_hull_meV_per_atom": 0, "magnetic_order": "none"}, "notes_on_the_results": {"notes": ["Charges from +3 to −1 were calculated, in a supercell of 60 atoms whose images lie 10.5 Å apart. There, at one mean-value k-point, away from Γ, VASP relaxed 18 defect structures with PBEsol, and then, with r²SCAN+rVV10, the best at each charge that the defect held. A relaxation stops, often at its first step in the second functional, once it is predicted to gain under 4 meV more in the first or 8 meV in the second, and that gain is counted. One that runs out of steps may have up to 50 meV left. The size correction (after Kumagai and Oba) uses a static permittivity of 14 to 27 by axis. Of three sites it is on the one that is lowest at a charge of +1, by 0.03 and 0.42 eV in PBEsol. Its other charges were started only there, and on another site its levels may differ. Of the six sites that Se has, only three were calculated.", "VASP then ran HSE06 on four of the defect's structures and on the perfect cell, with the atoms held. Those are the states that were stable in r²SCAN or might become so, and the hybrid hasn't tested any other charge. The valence-band top is the perfect cell's highest level, moved by r²SCAN's step from its k-point to the true top, and the gap of 2.1 eV is HSE06's by our DFT code. These values leave out spin–orbit coupling, which narrows the ground state's gap by 0.08 eV.", "As the Fermi level rises through the gap, the defect's charge goes from +1 to −1. (+1/−1) lies 1.09 eV above the valence-band top and 0.99 eV below the conduction-band bottom. It takes more than one electron at once (negative U), and there the charge 0 lies 0.31 eV higher.", "Counting from the valence-band top, the study from r²SCAN+rVV10's energies, in the same gap, has (+1/−1) at 1.00 eV.", "At a charge of +1, it has 1 P at 2.25 Å, where Se had 1 P at 2.13 Å. At a charge of −1, it has 3 Tl at 3.17 to 3.67 Å, 1 P at 3.21 Å and 5 Se at 3.30 to 3.80 Å, where Se had 1 P at 2.13 Å and 2 Tl at 3.33 to 3.68 Å, and lies 1.1 Å off the site."], "on_the_method": {"known_error": "Twenty donors' levels were 0.13 eV from measured ones on average, but the eight deeper than 0.1 eV were 0.3 off and the worst 1.2."}}, "run_times": {"this_property": ["Our DFT code, r²SCAN single point (20 atoms, 24 k-points): 30 s on 4 vCPUs (AMD EPYC).", "Our DFT code, r²SCAN single point (20 atoms, 72 k-points): 20 s on 16 vCPUs (AMD EPYC).", "Our DFT code, r²SCAN single point with band energies, 3 runs (20 atoms, 24 k-points): from 17 s (bands at 20 k-points) to 26 s (bands at 54 k-points) on 16 vCPUs (AMD EPYC), summing to 62 s.", "Our DFT code, r²SCAN single point with band energies (20 atoms, 36 k-points, bands at 4 k-points): 58 s on 4 vCPUs (Intel Xeon).", "Our DFT code, HSE06 single point with band energies (20 atoms, 24 k-points, bands at 4 k-points): 6.2 min on 32 vCPUs (Intel Xeon).", "Our DFT code, r²SCAN DFPT Γ-point phonons, permittivity and Born charges with their ground state (20 atoms, 36 k-points, further k-points of its own for the field's response): 3.2 min on 16 vCPUs (Intel Xeon).", "pydefect, finite-size charge corrections, 48 runs: 1 to 4 s each on 4 vCPUs, summing to 2.2 min.", "Its runs, timed or not, include those on the perfect crystal, and the semilocal search for the defect's structures."]}}